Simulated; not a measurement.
{"formula": "C20H24CuN2O4", "space_group": "P-1", "property": "effective masses", "method": {"name": "r²SCAN+rVV10 without spin–orbit coupling or phonons, as the bare bands' conductivity masses, averaged over each edge's carriers at 300 K", "program": "The DFT code and BoltzTraP2 26.3.1"}, "notes": ["A carrier's mass is the harmonic mean over directions.", "The distance to the next band is the least at one k-point, among the states within 0.1 eV of the edge.", "A density-of-states mass is that of one band with both spins which would hold as many carriers.", "The moments are held in their order, which a real crystal may have lost at 300 K. Another order, even of nearly the same energy, can halve or double a heavy mass.", "Values are capped at 50 mₑ. A heavier mass is only rough, and the interpolation's noise can make it far too light.", "Coordinates of k are in the reciprocal axes of the conventional cell.", "The remaining notes are on the crystal's structure and ground state.", "r²SCAN binds monovalent Cu in oxides too weakly against divalent Cu and the metal, by about 0.1 eV for each Cu atom in our test against measurement. So it makes Cu₂O unstable against CuO and Cu, though the real one is stable.", "Without a U, the gap in r²SCAN+rVV10 of a compound with moments on an open d shell can be several times too narrow.", "r²SCAN+rVV10 can choose the wrong magnetic order, or give one to a crystal that really has none."], "caution": "Some of these results are doubtful; see the notes after them.", "structure": {"cell": {"a": 5.508, "b": 7.801, "c": 11.08, "alpha": 67.68, "beta": 90.42, "gamma": 77.27}, "sites": [["N", "2i", 0.0342, 0.1545, 0.0983], ["H", "2i", 0.0398, 0.124, 0.5132], ["H", "2i", 0.0539, 0.362, 0.4691], ["H", "2i", 0.1019, 0.7628, 0.3156], ["H", "2i", 0.1441, 0.5032, 0.2483], ["H", "2i", 0.2452, 0.9035, 0.7818], ["H", "2i", 0.3379, 0.5239, 0.6794], ["H", "2i", 0.3268, 0.5696, 0.4272], ["H", "2i", 0.3313, 0.9888, 0.3578], ["H", "2i", 0.3696, 0.7595, 0.633], ["H", "2i", 0.4028, 0.4513, 0.0799], ["H", "2i", 0.4341, 0.2111, 0.5437], ["H", "2i", 0.5118, 0.8396, 0.2877], ["Cu", "1a", 0, 0, 0], ["C", "2i", 0.0736, 0.6965, 0.7504], ["C", "2i", 0.076, 0.7303, 0.5156], ["C", "2i", 0.1048, 0.821, 0.8089], ["C", "2i", 0.1138, 0.4017, 0.2081], ["C", "2i", 0.2141, 0.249, 0.0587], ["C", "2i", 0.2302, 0.7189, 0.4038], ["C", "2i", 0.2325, 0.6733, 0.6459], ["C", "2i", 0.2606, 0.3729, 0.1132], ["C", "2i", 0.3446, 0.2171, 0.9473], ["C", "2i", 0.4209, 0.8406, 0.3747], ["O", "2i", 0.2496, 0.1169, 0.8991], ["O", "2i", 0.477, 0.7131, 0.0927]], "relaxed_in": "r²SCAN+rVV10", "starting_structure": "a measured one from the Crystallography Open Database"}, "values": {"electron_mass_mₑ": 21, "electron_masses_by_direction_mₑ": {"along [110]": 7.2, "at 22° from [1−10]": "over 50", "at 11° from the normal to the ab plane": "over 50"}, "electron_density_of_states_mass_mₑ": 10, "effective_density_of_conduction_states_at_300_K_per_cm3": 8e+20, "conduction_bottom_at": "zone-boundary point k = (0, 0.5, 0.5)", "distance_to_the_next_conduction_band_of_its_spin_eV": 0.43, "distance_to_the_conduction_bottom_of_the_other_spin_eV": 0.42, "hole_mass_mₑ": 5.9, "hole_masses_by_direction_mₑ": {"along [110]": 2.0, "at 28° from [1−1−1]": "over 50", "at 3° from [1−11]": "over 50"}, "hole_density_of_states_mass_mₑ": 7.1, "effective_density_of_valence_states_at_300_K_per_cm3": 4.8e+20, "valence_top_at": "zone-boundary point k = (0.5, 0.5, 0.5)", "distance_to_the_next_valence_band_of_its_spin_eV": 1.12, "distance_to_the_valence_top_of_the_other_spin_eV": 0.92}, "ground_state": {"method": "r²SCAN+rVV10", "program": "dft", "energy_above_hull_meV_per_atom": 136, "magnetic_order": "ferromagnetic", "kind_of_order_is_decided_in_this_method": false}, "notes_on_the_results": {"notes": ["Electrons, whose edge lies at the zone-boundary point k = (0, 0.5, 0.5): 7.21 mₑ along [110], 360 at 22° from [1−10] and 1500 at 11° from the normal to the ab plane, with a harmonic mean of 21.1. Their density-of-states mass, that of one band with both spins which would hold as many carriers as all their valleys do, is 10.1 mₑ. At the edge's own wavevector, the next band of its spin lies 0.87 eV higher. Among the states within 0.1 eV of the edge, that vertical distance falls to about 0.43 eV. The other spin's edge lies about 0.42 eV higher.", "Holes, whose edge lies at the zone-boundary point k = (0.5, 0.5, 0.5): 1.99 mₑ along [110], 160 at 28° from [1−1−1] and 560 at 3° from [1−11], with a harmonic mean of 5.89. Their density-of-states mass, that of one band with both spins which would hold as many carriers as all their valleys do, is 7.11 mₑ. At the edge's own wavevector, the next band of its spin lies 1.29 eV lower. Among the states within 0.1 eV of the edge, that vertical distance falls to about 1.12 eV. The other spin's edge lies about 0.92 eV lower.", "HSE06 puts the conduction bottom at zone-boundary point k = (0.5, 0, −0.5), so the electrons' masses may differ from these.", "The gap of these bands, 1.77 eV, is well under HSE06's, 3.78, but HSE06 can overstate the gaps of such compounds, so either may be the nearer.", "The remaining notes are on the crystal's structure and ground state.", "Its volume ends 8% smaller than in the measured structure from which it began. The calculation leaves out thermal and zero-point expansion.", "The magnetic order is undecided, since the lowest states are too close to rank with confidence.", "The gap depends on the order: in r²SCAN+rVV10 and on the same k-points, another state, with opposed spins and no net moment, has a gap that is 0.08 eV wider."], "on_the_method": {"known_error": "We have no test on magnets or on crystals of molecules or on bands as narrow as its electrons' and holes', whose masses depend strongly on the functional, and whose real carriers often hop as small polarons."}}, "run_times": {"this_property": ["r²SCAN+rVV10 single point with band energies, 4 runs (51 atoms, 108 k-points, spin-polarised): from 54 s (bands at 320 k-points) to 84 s (bands at 311 k-points) on 16 vCPUs, summing to 4.6 min.", "BoltzTraP2, band interpolation and Boltzmann transport (51 atoms, 4 bands, 342 irreducible k-points): 4 s on 4 vCPUs (AMD EPYC).", "Together these used 74 vCPU-minutes."]}}